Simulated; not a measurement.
{"formula": "TlPb2Br5", "space_group": "I4/mcm", "property": "Bader charges", "method": {"name": "r²SCAN+rVV10, with Bader's analysis of the density", "program": "our DFT code", "known_error": "In our tests on over 100 crystals, our DFT code's and VASP's mean charges of an element differed by 0.01 e in the median, and by about 0.3 e at most, in perchlorates, where our DFT code's match a calculation with all the electrons."}, "notes": ["A Bader charge is not an oxidation state: in a salt it's usually smaller, and in an alloy it also counts how the atoms share the space.", "Our own script averages the atoms' charges, and gives any maximum of the density on a bond between two like atoms of a non-metal or metalloid to those atoms.", "The values leave out spin–orbit coupling.", "The remaining notes are on the crystal's structure and ground state.", "Without spin–orbit coupling, the gap in r²SCAN+rVV10 of a halide of Tl or Pb is typically about 10% too narrow.", "With spin–orbit coupling a gap in r²SCAN+rVV10 is usually too narrow, so it needn't be nearer the real one than the gap without."], "structure": {"cell": {"a": 8.361, "c": 14.043}, "sites": [["Tl", "4a", 0, 0, 0.25], ["Pb", "8h", 0.1623, 0.6623, 0], ["Br", "4c", 0, 0, 0], ["Br", "16l", 0.155, 0.655, 0.3593]], "relaxed_in": "r²SCAN+rVV10", "starting_structure": "a calculated one from the Open Quantum Materials Database"}, "values": {"mean_charges_e": {"Tl": 0.73, "Pb": 1.19, "Br": -0.62}, "mean_basin_volumes_Å3": {"Tl": 30.3, "Pb": 23.7, "Br": 33.5}}, "ground_state": {"method": "r²SCAN+rVV10", "program": "our DFT code", "energy_above_hull_meV_per_atom": 0, "magnetic_order": "none"}, "run_times": {"this_property": ["Our DFT code, r²SCAN+rVV10 single point with Bader charges (16 atoms, 75 k-points): 46 s on 4 vCPUs (Intel Xeon)."]}}